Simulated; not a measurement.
{"formula": "YCo2Sb2", "space_group": "I4/mmm", "property": "magnetocrystalline anisotropy and orbital moments", "method": {"name": "r²SCAN with spin–orbit coupling, in the projected form, by second variation, summed by tetrahedra", "program": "dft", "known_error": "On 20 ferromagnetic metals in our tests, given their measured structures and orders, it had the measured easy direction for 16 and the anisotropy constant within a factor of two for 10, but another order can reverse its sign. r²SCAN has no unique form for spins that can tilt. On 60 random magnets with small cells, in the DFT code but with smearing, older PAW data and coarser k-meshes, the spin–orbit part in its multicollinear form, which we trust less, differed from the projected form's by a median of 21%, and had the other sign for 6. In the projected form, second variation came within 10% of self-consistent runs for 56 of the 58 of those that had both."}, "notes": ["These values belong to the calculated collinear order, which may well not be the real one, and another order would have others.", "The anisotropy field is 2K/M, the magnetic hardness is √(K/μ₀M²), and the bound on the energy product is for a coercivity as large as that field.", "The anisotropy is for 0 K, and includes the dipolar energy. We haven't tested the orbital moments against measurements.", "The remaining notes are on the crystal's structure and ground state.", "r²SCAN puts the magnetic metals Cr, Fe and Co too low in energy beside many of their compounds, so one that has been made can seem unstable, most of all where that element is among its competing phases.", "r²SCAN can give a metal moments that are too large, or that the real one lacks, and can choose the wrong order."], "caution": "The crystal's structure or ground state is in some doubt; see the notes after the results.", "values": {"anisotropy_constant_MJ_per_m3": 0.15, "anisotropy_energy_meV_per_magnetic_atom": 0.046, "easy_axis": "c", "direction_is_clear_of_the_k_point_error": true, "anisotropy_field_T": 1.7, "magnetic_hardness_parameter": 1.96, "bound_on_the_energy_product_kJ_per_m3": 10, "spin_magnetisation_T": 0.22, "orbital_moments_μB": {"spins along c": {"Co": 0.058}, "spins along a": {"Co": 0.041}}}, "structure": {"cell": {"a": 4.254, "c": 10.653}, "sites": [["Y", "2a", 0, 0, 0], ["Co", "4d", 0, 0.5, 0.25], ["Sb", "4e", 0, 0, 0.366]], "relaxed_in": "r²SCAN", "starting_structure": "a guess, made by putting other elements into a known structure and scaling its cell"}, "ground_state": {"method": "r²SCAN", "program": "dft", "energy_above_hull_meV_per_atom": 239, "magnetic_order": "ferromagnetic", "kind_of_order_is_decided_in_this_method": false}, "notes_on_the_results": {"notes": ["Spin–orbit coupling is added to the collinear state by second variation. In r²SCAN the spin moments within atomic spheres are Co 1.01 μB.", "The easy axis is c. Spins at right angles to it, along a, cost 0.046 meV per magnetic atom more, so K = 0.154 MJ/m³, to within about 0.025 from the k-points and how they are summed.", "In meV per magnetic atom, the energy along a less that along c is made of +0.057 from spin–orbit coupling in second variation with smearing, −0.006 from removing the smearing and −0.005 from the dipolar fields between the atoms (without a sample's shape). Half the change in each element's spin–orbit energy is Y −0.004, Co +0.011, Sb +0.052. That splits what two elements cause together equally between them, and would add up to the first part if second order were exact.", "Orbital moments are means over a site's atoms, projected on orthogonalised (Löwdin) atomic orbitals, in second variation, and positive where parallel to the atom's spin.", "The dipolar part is summed over the spin density of the run without spin–orbit coupling. It leaves out each atom's field on itself, taking an atom to be all the points that lie nearest to it.", "In its projected form, r²SCAN sees the spin density only along the direction that is being tested, so a tilt of the spins away from that direction has no exchange field.", "The finest k-mesh has 3,456 points. The directions' energies are summed on it by tetrahedra, which have no smearing but converge more slowly with the k-mesh. The density, the spin and orbital moments and the elements' shares have a Gaussian smearing of 0.1 eV. The PAW data and the cutoff, of 561 eV, are the defaults of the DFT code.", "The remaining notes are on the crystal's structure and ground state.", "The magnetic order is undecided, since the lowest states are too close to rank with confidence."]}, "run_times": {"this_property": ["r²SCAN single point (5 atoms, 432 k-points, spin-polarised): 25 s on 4 vCPUs (Intel Xeon).", "NumPy and SciPy, dipolar sum over the spin density: 5 s on 4 vCPUs (Intel Xeon).", "r²SCAN single point with force-theorem magnetic anisotropy, continued from the converged state (5 atoms, 432 k-points, 3,456-point k-mesh for the non-self-consistent bands, spin-polarised): 2.3 min on 4 vCPUs (Intel Xeon).", "Together these used 11 vCPU-minutes."]}}